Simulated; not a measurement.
{"formula": "Sr5Ga", "space_group": "P4/mmm", "property": "orbital make-up of the electronic states", "method": {"name": "r²SCAN, with Löwdin's projections of the states", "program": "our DFT code", "known_error": "In our tests on 61 crystals, our DFT code and VASP agreed within 0.05 eV on a centre and 1 point on a share nine times in ten, but another choice of orbitals often changes a share by 10 to 60% of itself, and typically moves a centre by 0.1 eV, or by 0.3 for an early metal's d and 0.7 for a metal's p."}, "notes": ["Our DFT code projects the states on free atoms' orbitals, made orthogonal by Löwdin's method, and our own script averages over energy, so counts and shares are approximate."], "caution": "The crystal's structure or ground state is in some doubt; see the notes after the results.", "structure": {"cell": {"a": 3.992, "c": 17.385}, "sites": [["Sr", "1a", 0, 0, 0], ["Sr", "2g", 0, 0, 0.3924], ["Sr", "2h", 0.5, 0.5, 0.194], ["Ga", "1d", 0.5, 0.5, 0.5]], "relaxed_in": "r²SCAN", "starting_structure": "a calculated one from the Alexandria database"}, "values": {"filled_shells": null, "shares_at_the_fermi_level_percent": null}, "ground_state": {"method": "r²SCAN", "program": "our DFT code", "energy_above_hull_meV_per_atom": 23, "magnetic_order": "antiferromagnetic"}, "notes_on_the_results": {"notes": ["A run for this analysis departs from the ground state's: the energy differs by over 25 meV per atom and a moment differs by 0.19 μB. So one of the two isn't converged, or they are in different states. For that reason its figures, which follow, don't count as the crystal's values. Filled states per atom, of the shells that this analysis covers, with their centre, and in brackets their mean energies around the 10% and the 90% mark: Ga 4s, 1.8 electrons at −5.66 eV (−6.48 to −2.87); Ga 4p, 3.0 electrons at −1.09 eV (−2.34 to −0.23). Energies are from the Fermi level, and states are counted down to −17 eV. A shell may have gaps between its marks, and a little weight in a distant band can pull either one far out.", "A run for this analysis departs from the ground state's: the energy differs by over 25 meV per atom and a moment differs by 0.19 μB. So one of the two isn't converged, or they are in different states. For that reason its figures, which follow, don't count as the crystal's values. States at the Fermi level, per eV and per atom of each element: Sr 4d 0.253, Ga 4s 0.012 and Ga 4p 0.324. So the states there are 65% Sr 4d, 1% Ga 4s, 17% Ga 4p and 18% in other orbitals. The d shell of Sr is wide enough to take in part of its neighbours' states, so its share can be too high. All the states, of both spins, per eV and atom: 0.327 at the Fermi level. Below it they average 1.076 over 0.3 eV and 0.823 over 1.5 eV, and above it 1.096 and 1.224. Averaged over about 0.1 eV, the curve that gives those means has 0.893 at its own Fermi level, so the figures at the Fermi level depend much on how the states are smeared and sampled. Within 1.5 eV of the Fermi level, and averaged over about 0.1 eV, that density is highest (1.64) at the upper end of that range. It is lowest (0.61) at the lower end of that range.", "The remaining notes are on the crystal's structure and ground state.", "DFT often gives a metal weak moments that the real one lacks, so this one's may not be real."]}, "run_times": {"this_property": ["Our DFT code, r²SCAN single point with density of states, 8 runs (12 atoms, 867-point k-mesh for the density of states, spin-polarised): from 73 s (243 k-points) to 3.4 min (588 k-points) on 16 vCPUs (AMD EPYC), summing to 18 min.", "Of these, the runs added for the analysis of the shells (methods run: r²SCAN) used 2.3 vCPU-hours.", "Of these, the runs added for the analysis of the Fermi level (methods run: r²SCAN) used 2.5 vCPU-hours.", "A calculation may also rest on runs that weren't added for it."]}}